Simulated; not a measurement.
{"formula": "LuVO4", "space_group": "I4_1/amd", "property": "relaxed structure and ground state", "method": {"name": "PBE", "program": "VASP 6.6.1", "in_general": "The crystal is relaxed with density functional theory in VASP, a plane-wave PAW code, using PBE, a GGA functional, with spin. DFT starts from a learned potential's guess (PET-MAD or PET-OMat) where that lies near the starting structure, and from the starting structure too where the guess goes far. A few collinear magnetic orders are tried wherever a moment survives, and the relaxation keeps the starting symmetry unless such an order lowers it. All this is at 0 K, for perfectly ordered crystals, without zero-point energy, spin–orbit coupling, a Hubbard U or long-range dispersion forces. VASP gives the energies, forces and stresses, and our own optimiser moves the atoms and the cell, with the stress corrected for the finite cutoff."}, "values": {"volume_Å3_per_atom": 13.17, "density_g_per_cm3": 6.09, "formation_energy_eV_per_atom": -2.98, "band_gap_eV": 2.89, "least_direct_gap_eV": 2.89, "magnetic_order": "none"}, "structure": {"origin_choice": 2, "cell": {"a": 7.105, "c": 6.259}, "sites": [["Lu", "4a", 0, 0.75, 0.125], ["V", "4b", 0, 0.25, 0.375], ["O", "16h", 0, 0.0637, 0.1999]], "relaxed_in": "PBE", "starting_structure": "a measured one from the Crystallography Open Database", "before_relaxation": {"space_group": "I4_1/amd", "origin_choice": 2, "cell": {"a": 7.023, "c": 6.23}, "sites": [["Lu", "4a", 0, 0.75, 0.125], ["V", "4b", 0, 0.25, 0.375], ["O", "16h", 0, 0.0638, 0.2039]]}}, "measured": ["Measured at 298 K: a = 7.023 Å and c = 6.230 Å (Patwe et al., American Mineralogist, 2009; COD 9013518). The relaxed volume is 2.8% larger. In the measured cell, the relaxed fractional coordinates put every atom within 0.03 Å of its measured place."], "notes_on_the_results": {"notes": ["Relaxed LuVO₄: space group I4_1/amd, 12 atoms in the primitive cell, 13.17 Å³ per atom, 6.09 g/cm³", "Neighbours: Lu has 8 O (4 at 2.28 and 4 at 2.43 Å) [distorted LuO₈ triangular dodecahedron]. V has 4 O at 1.72 Å [VO₄ tetrahedron, angles 101 to 114°]. O has 1 V at 1.72 Å and 2 Lu at 2.28 and 2.43 Å. The shortest Lu–V distance is 3.13 Å, Lu–Lu 3.88 Å and V–V 3.88 Å.", "Formation energy: −2.980 eV per atom, from hcp Lu (space group P6_3/mmc), bcc V (space group Im-3m) and O₂ molecules.", "Magnetism: no moments survive from a start with parallel spins.", "Band gap (PBE): 2.89 eV, direct, at Γ."]}, "run_times": {"this_calculation": ["VASP, PBE single point, 2 runs (12 atoms): 50 s (5×5×5 k-mesh) and 2.2 min (32 k-points, spin-polarised, light settings) on 16 vCPUs (AMD EPYC).", "The learned potential PET-OMat, finite-difference Hessian to precondition DFT's relaxation (12 atoms): 8 s on 4 vCPUs (Intel Xeon).", "VASP, PBE relaxation (12 atoms, 32 k-points, 3 steps): 2.2 min on 16 vCPUs (AMD EPYC).", "VASP, PBE single point with band energies (12 atoms, 4×4×4 k-mesh, bands at 64 k-points): 2.4 min on 16 vCPUs (AMD EPYC).", "Together these used 2.1 vCPU-hours."]}}